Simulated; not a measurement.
{"step": "Co(Me-amd)2* → Co(CH3NC(CH3)NCH2)(Me-amd)* + H*", "covered_by": "N(CH3)2*, 4 in the cell, or 2.6 a nm²", "abbreviations": {"Me-amd": "N,N'-dimethylacetamidinate, C4H9N2"}, "face": "CoSi(100)", "about": "Part of a network of reactions for the thermal atomic layer deposition of CoSi on itself. The slab was cut from the crystal at rev-vdW-DF2's lattice (a = 4.419 Å), and is 7.5 Å thick, with its lowest 50% of atoms held and Co and Si outermost. In rev-vdW-DF2 it had the lowest surface energy, by only 1 to 3%, of 29 endings of 6 low-index faces that aren't polar, each in its smallest cell, at chemical potentials midway between those of the film's equilibria with its two neighbouring solids. In rev-vdW-DF2's tests of this slab with Cl, CO and an adatom, a finer k-mesh than the energies' moved an energy of adsorption by up to 0.008 eV (0.5%), a wider cell (where the site was the same) by 0.005 eV (0.3%), and more held layers by 0.01 eV (0.7%), where the percentages are of those energies' mean size. The clean slab has no moment in rev-vdW-DF2, but r²SCAN+rVV10 has a magnetic state that is 20 meV an atom lower, which isn't used.", "method": "Plane-wave PAW DFT in our DFT code. rev-vdW-DF2 made the structures and vibrations, from starts that learned potentials proposed, and r²SCAN+rVV10, optB88-vdW and RPBE are single points on those structures. optB88-vdW is close kin to rev-vdW-DF2, so their agreement shows little. RPBE has no dispersion, so it binds large fragments too weakly, to the slab and to each other. A star marks what is adsorbed. Energies are electronic, with no zero-point energy unless they say so. PET-MAD ran with D3 dispersion. The slab is Co64Si64, with its lowest 64 atoms held, in a cell of 1.56 nm² by 25 Å, with a dipole correction. Its k-mesh is 2×2 shifted for structures and 2×2 shifted for energies, which are extrapolated from a Gaussian smearing of 0.2 eV. Each energy had a search for lower electronic states. rev-vdW-DF2's also tested for a magnet, and the other methods have spin only where it found one. In a bond or a structure the slab's atoms are marked (s) and the layer's (l), and z is from the slab's highest atom under the layer alone. Atoms count as bonded within 1.22 times the sum of their covalent radii plus 0.1 Å, and hollows of different stacking aren't told apart. Wavenumbers are with the slab held still, so by the reduced mass the stretch of a bond to one of its atoms is too low, by up to about half where that atom is much the lighter. The layer is held still too, so the stretch of a heavy atom's bond to one of its light atoms can be several times too low. The layer's copies are spectators, and whatever the equation names is added to them. Every structure has that same count, which stay whole on the slab but are arranged anew, and its energy is taken against the layer alone, as its own search arranged it, which needn't be the lowest way. What is added can squeeze the spectators into the rest of a small cell, which can cost more than on a wide face at this coverage. Only a metal atom that is added, bare or in a complex, may bond to spectators, and not if one of its ligands is their like. Any other bond to one counts as another species, and so as another step. Whether such a layer would form, or last at a process's temperature, isn't tested here. Each reactant and product is at its lowest found, in a cell of its own with the whole layer. But Co(Me-amd)2* was sought by landing the free molecule, so a lower form may lie behind a barrier. A path may pass through such a form, and the values still count from the given one.", "the_layer_alone_in_rev-vdW-DF2": {"copies_by_their_bonds": {"N to 1 Co and 1 Si": 4}}, "search": "The learned potential PET-MAD began 18 scans and 40 guesses with the bonds half made, tried tops in 64 further arrangements of the spectators, and refined the lowest. A further search put DFT's top on the clean face among the spectators. Another search began from a low pose of Co(Me-amd)2* that DFT had relaxed. DFT tried only the lowest few paths, and a lower one may exist. Moves between sites, of the spectators too, are taken to be faster than the step.", "known_errors": ["Against 15 barriers of small molecules on Ru, Rh, Ir and NiAl, derived from measurements (three are those of functionals that match molecular beams, one of them RPBE), the mean absolute error was 0.41 eV (46% of the mean size) in rev-vdW-DF2, 0.50 (55%) in r²SCAN+rVV10, 0.35 (39%) in optB88-vdW and 0.16 (18%) in RPBE. On average rev-vdW-DF2 put the 7 from the gas 0.56 eV (77%) too low, the 5 splittings on the surface 0.29 eV (31%) too low and the 3 recombinations 0.28 eV (22%) too high. In rev-vdW-DF2, 29 differences between them of over 0.2 eV (0.87 on average) were 58% off, and 86% had the right sign. So rev-vdW-DF2 missed our pass mark (0.2 eV and 25%, with differences under 50% off and 85% right in sign). RPBE met it. Trends between faces are barely tested. No measured case had a halogen, a precursor or a large ligand, or was on Mo or a silicide.", "In all 26 whole reactions that were checked against tabulated enthalpies (of metal halides, carbonyls and RuO₄), all four methods put the way from the gaseous precursor to the film too far uphill, by a mean 1.6 to 1.9 eV a molecule (47% to 57% of the mean size). Their spread doesn't show this error, and how it's shared among the steps is unknown.", "That check is of clean faces. Among spectators only two values were checked, water's binding among O on Ru and CO's barrier to burning among O on Rh (with 0.44 of a layer, against the measured 0.5), and the mean absolute error was 0.18 eV (20% of the mean size) in rev-vdW-DF2, 0.33 (37%) in r²SCAN+rVV10, 0.18 (21%) in optB88-vdW and 0.27 (30%) in RPBE. These are too few for a pass.", "A lower arrangement may exist. A fragment that is no step's reactant has seldom had such a start.", "Of 161 random states and tops on covered faces, a search twice as long from another seed found one lower by over 0.1 eV for 29 (18%), by 1.12 eV at most, and only a higher one for 25. It found one for 1 of the 2 that had none.", "In 14 random cases with no spin in the narrower cells, VASP's r²SCAN+rVV10 gave the saddles' heights over their two ends within 0.008 eV of this program's on average (1.0% of their mean size), and 0.04 eV at worst."], "outcome": "The top is a saddle that was converged on DFT's forces, with a negative curvature along its mode. DFT relaxations from its two sides gave the structures before and after it. Those could stop at 0.05 eV/Å, so either may be a shelf and no true minimum.", "top_above_the_reactants_eV": {"covered": {"rev-vdW-DF2": 0.78, "r²SCAN+rVV10": 0.77, "optB88-vdW": 0.87, "RPBE": 0.97, "range": "0.20 eV, 24% of their mean size (0.10 eV without RPBE)"}, "clean": {"rev-vdW-DF2": 0.71, "r²SCAN+rVV10": 0.68, "optB88-vdW": 0.87, "RPBE": 1.04}}, "top_above_the_free_molecule_eV": {"covered": {"rev-vdW-DF2": -2.63, "r²SCAN+rVV10": -2.82, "optB88-vdW": -2.69, "RPBE": 1.07, "range": "3.89 eV, 169% of their mean size (0.19 eV without RPBE)", "signs": "differ, but only by RPBE's"}, "clean": {"rev-vdW-DF2": -4.14, "r²SCAN+rVV10": -4.3, "optB88-vdW": -4.03, "RPBE": -1.39}}, "rise_of_the_top_from_the_clean_face_eV": {"rev-vdW-DF2": 1.51, "r²SCAN+rVV10": 1.48, "optB88-vdW": 1.33, "RPBE": 2.46, "range": "1.13 eV, 67% of their mean size (0.18 eV without RPBE)", "signs": "agree"}, "entrance": "PET-MAD pressed the molecule through the layer onto the slab and lifted it off in several ways, and DFT relaxed only the highest point of the lowest one or two, with the height of its centre held and springs that keep its bonds from stretching far, which can raise it. A point whose layer then moved by over 0.8 Å is passed over, so the easiest way in may be lower. It lay 3.6 Å from the slab, and at -0.41 eV against the free molecule in rev-vdW-DF2. So no clear barrier over the gas was seen, but the potential may hide one further in. The layer moved by up to 0.3 Å in that relaxation, so a point further in may lie higher.", "rates": {"about": "By transition-state theory, at kT/h over the highest in free energy of the top and the two sides, with no tunnelling, diffusion or count of equivalent paths. Where two fragments meet, a constant is per site, and is to be multiplied by both coverages. The adsorbate's atoms vibrate harmonically on a rigid slab, with imaginary modes and those under 50 cm⁻¹ raised to that, which understates the entropy of what is loosely bound. They leave out the layer's own vibrations and the entropy of its arrangements. The products apart have no energy here, so no rise to them is counted.", "°C": [200, 300, 400], "forward": {"rev-vdW-DF2_zero_point_change_to_the_top_eV": -0.16, "rev-vdW-DF2_prefactor_over_the_top_at_300_°C_per_s": "3.6e+12", "log10_rate_constant_per_s": {"rev-vdW-DF2": [5.8, 7.1, 7.9], "r²SCAN+rVV10": [6.0, 7.2, 8.1], "optB88-vdW": [4.9, 6.3, 7.3], "RPBE": [3.9, 5.4, 6.6], "range": [2.1, 1.8, 1.5], "range_without_RPBE": [1.1, 0.9, 0.8]}}, "from_the_gas": {"about": "Of an ideal gas that is trapped at every collision, and then either leaves or takes this step, on 15 sites a nm². It assumes a free way to where the path begins, which may be a ready hole in the layer, so the real chance may be orders of magnitude lower.", "collisions_per_site_and_s_at_10_Pa": [5300.0, 4800.0, 4500.0], "log10_chance_per_collision_if_the_way_in_is_free": {"rev-vdW-DF2": [0.0, 0.0, 0.0], "r²SCAN+rVV10": [0.0, 0.0, 0.0], "optB88-vdW": [0.0, 0.0, 0.0], "RPBE": [-22.4, -20.4, -19.0], "range": [22.4, 20.4, 19.0], "range_without_RPBE": [0.0, 0.0, 0.0]}}}, "in_rev-vdW-DF2": {"apart": {"Co(Me-amd)2*": "Co to 2 Co and 2 Si; N to 1 Co (×2); N to 1 Si"}, "along_the_path": {"before": {"eV_against_the_top_on_the_structures_mesh": -0.79, "parting_C17–H20_Å": 1.1, "bonded": "Co to 2 Co and 2 Si; N to 1 Co (×2); N to 1 Si"}, "top": {"eV_against_the_top_on_the_structures_mesh": 0.0, "parting_C17–H20_Å": 1.6, "bonded": "Co to 3 Co and 2 Si; N to 1 Co (×2); C to 1 Co; H to 1 Co; N to 1 Si"}, "after": {"eV_against_the_top_on_the_structures_mesh": -0.38, "parting_C17–H20_Å": 2.86, "bonded": "Co to 3 Co and 2 Si; N to 1 Co (×2); C to 1 Co; H to 2 Co; N to 1 Si"}}, "at_the_top": {"bonds_to_the_slab_Å": {"Co1–Si(s)": [2.22, 2.23], "Co1–Co(s)": [2.48, 2.75, 2.78], "N6–Co(s)": [1.99], "C17–Co(s)": [2.17], "H20–Co(s)": [1.48], "N21–Si(s)": [1.82], "N27–Co(s)": [2.0]}, "own_bonds_Å": {"C2–N6": 1.46, "N6–C7": 1.37, "C7–C8": 1.51, "Co1–N12": 2.01, "C7–N12": 1.31, "N12–C13": 1.45, "C17–N21": 1.45, "N21–C22": 1.33, "C22–C23": 1.5, "Co1–N27": 2.09, "C22–N27": 1.38, "N27–C28": 1.48}, "bader_charge_e": -1.18, "bader_charges_e": {"Co1": 0.2, "C2": 0.31, "N6": -1.07, "C7": 1.0, "C8": 0.01, "N12": -1.15, "C13": 0.34, "C17": 0.21, "N21": -1.41, "C22": 0.95, "C23": 0.02, "N27": -1.03, "C28": 0.31}, "work_function_eV": {"the_layer_alone": 3.68, "with_it": 2.96}, "wavenumbers_cm-1": "700i 62 75 89 109 113 129 139 146 170 175 182 194 202 228 239 246 252 259 281 290 298 314 318 346 376 383 386 401 487 490 536 550 555 613 634 747 785 853 939 955 990 1000 1003 1021 1073 1083 1086 1097 1104 1120 1126 1139 1142 1210 1299 1313 1341 1350 1378 1392 1393 1402 1410 1414 1419 1422 1429 1432 1432 1444 1445 1459 1480 1568 2050 2857 2882 2897 2905 2929 2935 2938 2939 2974 2992 2994 2998 3017 3021 3037 3044 3047", "to_the_nearest_spectators_Å": ["H20–H(l) 1.89", "H14–H(l) 2.03", "H18–H(l) 2.27"], "structure_Å": "Co1 0.00 0.00 1.12; C2 0.50 -3.18 2.56; H3 1.35 -3.39 1.91; H4 0.87 -2.81 3.54; H5 -0.02 -4.15 2.73; N6 -0.36 -2.18 1.92; C7 -1.23 -1.57 2.79; C8 -1.96 -2.35 3.85; H9 -1.79 -3.42 3.73; H10 -1.65 -2.06 4.87; H11 -3.05 -2.16 3.78; N12 -1.32 -0.28 2.61; C13 -2.33 0.48 3.31; H14 -3.13 0.75 2.60; H15 -1.89 1.40 3.71; H16 -2.78 -0.07 4.14; C17 4.20 -2.41 1.90; H18 3.85 -3.45 1.96; H19 4.71 -2.16 2.85; H20 5.70 -2.37 1.35; N21 3.12 -1.49 1.63; C22 2.61 -0.56 2.44; C23 2.81 -0.65 3.92; H24 1.86 -0.45 4.44; H25 3.17 -1.64 4.21; H26 3.54 0.10 4.27; N27 1.89 0.47 1.87; C28 1.76 1.65 2.75; H29 2.75 2.02 3.07; H30 1.28 2.45 2.17; H31 1.14 1.45 3.64; Co(s) -1.77 0.20 -0.98; Si(s) 0.41 -0.77 -0.92; Si(s) -0.19 1.91 -0.02; Co(s) 2.03 0.74 -0.10; Co(s) -1.02 -2.35 0.05; Co(s) 5.18 -2.43 -0.04; Si(s) 3.01 -1.34 -0.18; H(l) 5.98 -0.54 1.72; H(l) -2.78 2.62 1.88; H(l) 3.04 -5.33 2.95"}}, "notes": ["Each method takes the free molecule at its own lowest spin, with 1 unpaired electron in rev-vdW-DF2, but 3 in r²SCAN+rVV10. On the surface they all began from rev-vdW-DF2's spin, so one that favours another may bind it too weakly, by up to several tenths of an eV."], "doubts": ["Some of these results are doubtful; see the notes after them."], "notes_on_the_results": {"doubts": ["Co(Me-amd)2* on the clean face has a moment, but r²SCAN+rVV10 would make the whole slab a magnet. So that method ran without spin, and its energy includes rev-vdW-DF2's change with spin, of -0.06 eV.", "The clean face's top has a moment, but r²SCAN+rVV10 would make the whole slab a magnet. So that method ran without spin, and its energy includes rev-vdW-DF2's change with spin, of -0.00 eV."]}, "run_times": ["a search for a fragment's layers with the learned potential PET-MAD (218 atoms): 4,322 s on 16 vCPUs (AMD EPYC).", "anneals by molecular dynamics, and relaxations with a learned potential, and not DFT (164 atoms): 59 s on one shared H100.", "relaxations with a learned potential, and not DFT (164 atoms): 1 s on one shared H100.", "rev-vdW-DF2 relaxation of a slab in our DFT code, 4 runs (164 atoms): 173 to 251 s each on 16 vCPUs (Intel Xeon).", "rev-vdW-DF2 single point on a slab in our DFT code, with a search for lower electronic states, 3 runs (164 to 195 atoms): 67 to 1,495 s each on 16 vCPUs (AMD EPYC, Intel Xeon).", "a search for a fragment's poses with the learned potential PET-MAD (159 atoms): 3,220 s on 16 vCPUs (AMD EPYC).", "a search for a step's saddles with the learned potential PET-MAD, 4 runs (159 to 195 atoms): 1,218 to 6,969 s each on 16 vCPUs (AMD EPYC, AMD EPYC 9755, Intel Xeon).", "a search for a fragment's poses among spectators with the learned potential PET-MAD (195 atoms): 4,055 s on 16 vCPUs (Intel Xeon).", "rev-vdW-DF2 search for a saddle and its ends in our DFT code, with the learned potential PET-MAD choosing the steps, 2 runs (195 atoms): 1,022 to 2,874 s each on 16 vCPUs (AMD EPYC, Intel Xeon).", "r²SCAN+rVV10 single point on a slab in our DFT code, with a search for lower electronic states, 2 runs (164 to 195 atoms): 314 to 449 s each on 16 vCPUs (AMD EPYC, Intel Xeon).", "optB88-vdW single point on a slab in our DFT code, with a search for lower electronic states, 2 runs (164 to 195 atoms): 83 to 109 s each on 16 vCPUs (AMD EPYC, Intel Xeon).", "RPBE single point on a slab in our DFT code, with a search for lower electronic states, 2 runs (164 to 195 atoms): 43 to 49 s each on 16 vCPUs (AMD EPYC).", "rev-vdW-DF2 force constants of an adsorbate by finite differences in our DFT code, 6 runs (195 atoms): 887 to 1,388 s each on 16 vCPUs (AMD EPYC, Intel Xeon)."]}